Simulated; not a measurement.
{"formula": "AgCuSO4", "space_group": "I-4", "property": "elastic stiffness", "method": {"name": "r²SCAN, from the stresses under small strains with the atoms relaxed, at 0 K", "program": "dft", "known_error": "In our tests of r²SCAN on semiconductors and insulators without moments, the bulk modulus was typically 6% from the measured one (167 crystals), and the shear modulus 4%, mostly too high (57)."}, "notes": ["The remaining notes are on the crystal's structure and ground state.", "r²SCAN binds monovalent Cu in oxides too weakly against divalent Cu and the metal, by about 0.1 eV for each Cu atom in our test against measurement. So it makes Cu₂O unstable against CuO and Cu, though the real one is stable.", "r²SCAN puts Cu's and Ag's filled d levels too high, so such a compound's gap is typically 0.8 to 1.5 eV too narrow, and can close."], "caution": "Some of these results are doubtful; see the notes after them.", "structure": {"cell": {"a": 5.738, "c": 5.666}, "sites": [["Ag", "2a", 0, 0, 0], ["Cu", "2b", 0, 0, 0.5], ["S", "2c", 0, 0.5, 0.25], ["O", "8g", 0.1252, 0.3265, 0.3989]], "relaxed_in": "r²SCAN", "starting_structure": "a calculated one from the Alexandria database"}, "values": {"bulk_modulus_GPa": null, "shear_modulus_GPa": null, "young_modulus_GPa": null, "poisson_ratio": null, "elastically_stable": null, "elastic_constants_GPa": null, "density_g_per_cm3": 4.76}, "ground_state": {"method": "r²SCAN", "program": "dft", "energy_above_hull_meV_per_atom": 104, "magnetic_order": "none"}, "notes_on_the_results": {"notes": ["A strain of about 1% moves atoms by up to 0.21 Å, too far for the stresses to be taken as linear in it, so there are no reliable elastic constants. The crystal is very soft along that motion, or unstable. Atoms of the site Cu move furthest, one of them roughly along c, under the strain ε₃ = +1%, ε₄ = −1.5%, ε₆ = +1.5% (x along a and y in the plane of a and b).", "A linear fit to the stresses all the same gives, in GPa, C₁₁ = 8.0, C₁₂ = 200, C₁₃ = 43.1, C₃₃ = 25.9, C₄₄ = 14.6, C₆₆ = −16.1, C₁₆ = 67.4 (atoms relaxed under strains of about 1%, x along a and y in the plane of a and b). By those the crystal would be mechanically unstable, but such a fit can't show that it is. These numbers may be far off, and don't count as results."]}, "run_times": {"this_property": ["r²SCAN relaxation in a fixed cell for the elastic constants, 4 runs (7 atoms, 500 k-points, 8 steps): 34 to 51 s each on 16 vCPUs, summing to 2.9 min."]}}